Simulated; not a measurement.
{"series": "CHCHCHCC* → CHCHCH* + C2* on δ-Ni₂Si(100)", "what_changes": "the layer that covers the face", "about": "These values are gathered from the members' own records, and the series may have further members that aren't given here. A pair of members is compared in the methods that have both. The methods disagree on it if two put it in opposite orders, each by more than any stated margin, and it's otherwise too close to tell if one is within that margin. Signs are counted likewise. A percentage is null where the mean size is within the margin. Agreement between methods doesn't show that they're right.", "quantities": [{"quantity": "the top above the reactants, in eV", "methods_and_checks": ["Plane-wave PAW DFT. rev-vdW-DF2 made the structures and vibrations, from starts that learned potentials proposed, and r²SCAN+rVV10, optB88-vdW and RPBE are single points on those structures. optB88-vdW is close kin to rev-vdW-DF2, so their agreement shows little. RPBE has no dispersion, so it binds large fragments too weakly, to the slab and to each other. A star marks what is adsorbed. Energies are electronic, with no zero-point energy unless they say so. PET-MAD ran with D3 dispersion. A covered cell keeps its whole layer, and no barrier to getting through that is counted. Against 15 barriers of small molecules on Ru, Rh, Ir and NiAl, derived from measurements (three are those of functionals that match molecular beams, one of them RPBE), the mean absolute error was 0.41 eV (46% of the mean size) in rev-vdW-DF2, 0.50 (55%) in r²SCAN+rVV10, 0.35 (39%) in optB88-vdW and 0.16 (18%) in RPBE. On average rev-vdW-DF2 put the 7 from the gas 0.56 eV (77%) too low, the 5 splittings on the surface 0.29 eV (31%) too low and the 3 recombinations 0.28 eV (22%) too high. In rev-vdW-DF2, 29 differences between them of over 0.2 eV (0.87 on average) were 58% off, and 86% had the right sign. So rev-vdW-DF2 missed our pass mark (0.2 eV and 25%, with differences under 50% off and 85% right in sign). RPBE met it. Trends between faces are barely tested. No measured case had a halogen, a precursor or a large ligand, or was on Mo or a silicide. That check is of clean faces. Among spectators only two values were checked, water's binding among O on Ru and CO's barrier to burning among O on Rh (with 0.44 of a layer, against the measured 0.5), and the mean absolute error was 0.18 eV (20% of the mean size) in rev-vdW-DF2, 0.33 (37%) in r²SCAN+rVV10, 0.18 (21%) in optB88-vdW and 0.27 (30%) in RPBE. These are too few for a pass."], "members": [{"member": "none", "rev-vdW-DF2": 1.33, "r²SCAN+rVV10": 1.47, "optB88-vdW": 1.34, "RPBE": 1.22}, {"member": "Si*, 20 in the cell, or 19.1 a nm²", "note": "Its own record lists doubts. ", "r²SCAN+rVV10": 1.32, "optB88-vdW": 1.48, "RPBE": 1.16}]}]}